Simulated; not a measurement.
{"formula": "Sr3WN4", "space_group": "Pmn2_1", "property": "large polarons", "method": {"name": "r²SCAN, by Fröhlich's model and Feynman's solution of it, from the band masses, the Born charges and the vibrations at Γ", "program": "dft", "known_error": "In our tests on six simple semiconductors and halides, the electrons' coupling lay within 20% of the value that follows from measurements in five (listed by Devreese, arXiv:cond-mat/0004497) and was half of it in CuCl (whose measured phonon we took from memory), and holes, edges of d or f bands and compounds of Pb, Bi or Po weren't tested."}, "notes": ["Spin–orbit coupling is left out. Where an edge is made of the levels of W, other than s levels, it can change that carrier's mass severalfold, and the other values change with the mass.", "Masses are in electron masses, at the polar phonons' energy from each band edge, and α is the Fröhlich coupling. The model leaves out short-range forces, which can trap a carrier whatever its α.", "Here k is in the reciprocal vectors of the cell that is given.", "The remaining notes are on the crystal's structure and ground state.", "The gap in r²SCAN is typically 20 to 30% too narrow, by our tests."], "caution": "Some of these results are doubtful; see the notes after them.", "structure": {"cell": {"a": 7.922, "b": 6.885, "c": 5.69}, "sites": [["Sr", "2a", 0, 0.1437, 0], ["Sr", "4b", 0.2433, 0.3255, 0.4989], ["W", "2a", 0, 0.821, 0.4662], ["N", "2a", 0, 0.0878, 0.5459], ["N", "2a", 0, 0.8161, 0.142], ["N", "4b", 0.2023, 0.692, 0.5525]], "relaxed_in": "r²SCAN", "starting_structure": "a calculated one from the Open Quantum Materials Database"}, "values": {"electron_frohlich_coupling": 2.26, "electron_polaron_binding_meV": 117, "electron_polaron_mass_m_e": 1.8, "hole_frohlich_coupling": 3.13, "hole_polaron_binding_meV": 163, "hole_polaron_mass_m_e": 4.8, "mean_longitudinal_polar_phonon_meV": 50}, "ground_state": {"method": "r²SCAN", "program": "dft", "energy_above_hull_meV_per_atom": 49, "magnetic_order": "none"}, "notes_on_the_results": {"notes": ["ε∞ is 4.61 and ε₀ is 10.1, and 1/ε∞ − 1/ε₀, as a mean over directions, is 0.117. The longitudinal polar modes that screen most lie between 23 and 98 meV. One mean stands for them only roughly.", "Electrons, at Γ: the conductivity mass is 1.1, and α uses ⟨√m⟩² = 1.3. Summed over the polar modes, α is 2.26, and with a mean phonon of 50 meV the length √(ħ/2mω) is 7.8 Å. The polaron is bound by 117 meV, and its mass is 1.8. With the band's anisotropy, the coupling adds to the polaron's mass, to first order, as α = 2.58 would in a round band. By direction and band, the masses run from about 0.64 to 2.6 or more, so one mass stands for them only roughly.", "Holes, at the zone-boundary point k = (0, 0.5, 0): the conductivity mass is 2.4, and α uses ⟨√m⟩² = 2.3. Summed over the polar modes, α is 3.13, and with a mean phonon of 50 meV the length √(ħ/2mω) is 5.7 Å. The polaron is bound by 163 meV, and its mass is 4.8. So heavy a carrier, with so short a length, may really be a small polaron, which this model doesn't describe.", "Each band within 0.12 eV of an edge is calculated out to 0.4 Å⁻¹ from it, and interpolated smoothly between the calculated directions. The conductivity mass is from the carriers' mean squared speed in those bands, by Boltzmann's weights. Their kT is set to two fifths of the phonons' energy, so that a parabolic band's current would be carried at that energy.", "For the coupling and the range of masses, a band is taken as a parabola in each direction, which understates α and the polaron's mass where it flattens further out. Where it doesn't reach the phonons' energy, the parabola is fitted where it comes nearest to that, and is rough. In the coupling, a split-off band counts by its Boltzmann factor at 300 K, or is left out if it's over 0.04 eV away and flat in some direction. A polaron's mass is the conductivity mass times the factor that Feynman's whole solution gives for the ellipsoid that best fits its band.", "The remaining notes are on the crystal's structure and ground state.", "The crystal lies 49 meV per atom above another structure of this formula, one built by analogy with a form of Sr₃MoN₄, in space group C2/c."]}, "run_times": {"this_property": ["r²SCAN DFPT Γ-point phonons, permittivity and Born charges with their ground state (16 atoms, 48 k-points, further k-points of its own for the field's response): 57 s on 16 vCPUs (AMD EPYC).", "r²SCAN single point with band energies, 2 runs (16 atoms, 36 k-points, bands at 56 k-points): 11 to 14 s each on 16 vCPUs (AMD EPYC).", "Together these used 22 vCPU-minutes."]}}